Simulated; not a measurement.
{"material": "KNbO₃/K₀.₅Na₀.₅TaO₃ on SrTiO₃(001)", "family": "junctions of perovskite oxides", "design": {"substrate": "SrTiO3", "face": "001", "first": "KNbO3", "second": "K0.5Na0.5TaO3"}, "junction": "KNbO₃/K₀.₅Na₀.₅TaO₃ on SrTiO₃(001)", "structure": "perovskite", "substrate": "SrTiO₃", "face": "(001)", "method": {"program": "dft", "version": "0.2.0 for most permittivities and relaxations of superlattices", "settings": "PAW at 520 eV. Each layer is relaxed in r²SCAN as a strained bulk crystal. Its band edges are those of a dielectric-dependent hybrid, which is PBE0 with its share of exact exchange set once to the inverse of the layer's electronic permittivity in r²SCAN. r²SCAN adds the shifts from a finer k-mesh and from spin–orbit coupling. The potentials at the atoms of an r²SCAN superlattice line up the two layers, whose middles are held while the interfaces relax, and the barriers are the mean of its two interfaces'."}, "check_against_measurements": {"summary": "The barrier for holes was compared with five measured junctions (Schafranek et al., 2011; Treske et al., 2015; Baniecki et al., 2017; Kim et al., 2019; Hoffmann et al., 2026), which are too few for a verdict. Two of the five are photoemission values that their authors think 0.3 and 0.4 eV too small, and two more junctions were left out since laboratories disagree. Its mean error was 0.58 eV in a value, more than the measured values' mean size of 0.34 eV, and 0.43 eV in a change between two junctions, which beats predicting no change (0.73 eV) only through one of the five. Two barriers calculated as 1.1 eV were measured as 0.16 and 0.30 eV, and one calculated as −0.54 eV as 0.15 eV. HSE06, which hadn't been chosen beforehand, did better on the same five, with 0.37 eV in a value and 0.16 eV in a change. The barrier for electrons did worse than predicting no change, with a mean error of 1.2 eV on six junctions, whose values were derived from valence offsets and gaps, or from tunnelling fits that their authors call underestimates (Kim et al., 2017 and 2019; Cho et al., 2021). Alloys and the gaps are unchecked.", "properties": {"barrier for holes": {"bar": "missed, with too few cases, an error in a change of 0.43 eV, against a bar of 0.35 and 0.73 for predicting no change, and an error in a value of 0.58 eV, against a bar of 0.17", "least_change_taken_as_resolved": "0.75 eV"}}, "failed": {"barrier for electrons": "an error in a change of 0.83 eV, against a bar of 0.13 and 0.27 for predicting no change"}}, "warnings": "An alloy is one small ordered cell, the interfaces are undoped, and the atoms don't vibrate. Whether a layer could be grown, or would relax its strain, separate or take another structure, is untested. Each bulk layer keeps a centre of inversion, so a ferroelectric is calculated unpolarised. The superlattice's free planes can polarise. In five junctions with a titanate, barring their moves in the plane changed the r²SCAN line-up by up to 0.05 eV. Relaxed in the DFT code's r²SCAN, eleven alloys' lattice constants lay from 0.1% below to 0.8% above the interpolated ones, so an alloy's strains can be out by that much. Two B cations in equal amounts are in rock-salt order, whose gap may be far from a random alloy's. The layers share an AO plane at one interface and a BO₂ plane at the other, and the barriers are the mean of the two. Those planes leave no charge even where the cations' valences differ, so any electron gas is left out.", "definitions": "The barrier for electrons is the second layer's conduction edge less the first's, and that for holes is the first's valence edge less the second's. Of the four methods, the last is the result, and the only one that the check against measurements speaks of. The substrate only sets the lattice in the plane. Strain is positive under tension, against a lattice that in an alloy is interpolated linearly between calculated ones.", "barriers_from_the_first_layer_into_the_second_eV": {"r²SCAN": {"electrons": 0.812, "holes": -0.01}, "HSE06": {"electrons": 0.894, "holes": -0.028}, "dielectric-dependent hybrid": {"electrons": 0.966, "holes": 0.155}, "that hybrid with spin–orbit coupling": {"electrons": 0.858, "holes": 0.167}}, "calculated_alignment": "straddling (type I)", "layers": [{"material": "KNbO₃", "is_an_ordered_model_of_an_alloy": false, "strains_along_the_cell_vectors_in_the_plane_percent": [-2.26, -2.26], "principal_strains_in_the_plane_percent": [-2.26, -2.26], "strain_along_the_growth_percent": 0.91, "mean_bonds_A": {"Nb–O": 1.974}, "mean_B_O_B_angles_degrees": {"in the plane": 179.7, "across the plane": 179.9}, "electronic_permittivity_r2scan": 5.63, "share_of_exact_exchange": 0.178, "orbitals_of_the_edges_r2scan": {"valence": {"O 2p": 0.999}, "conduction": {"Nb 4d": 1.0}}, "gap_eV": {"r²SCAN": 2.002, "HSE06": 2.894, "dielectric-dependent hybrid": 3.028, "that hybrid with spin–orbit coupling": 2.983}, "structure_before_relaxing_A": {"symbols": ["O", "O", "O", "O", "O", "O", "O", "O", "O", "O", "O", "O", "Nb", "Nb", "Nb", "Nb", "K", "K", "K", "K"], "cell": [[5.524, 0.0, 0.0], [0.0, 5.524, 0.0], [0.0, 0.0, 8.102603]], "positions": [[1.2429, 1.5191, -0.202594], [4.0049, 1.2429, 0.202594], [1.5191, 4.2811, -0.202594], [4.2811, 4.0049, 0.202594], [0.276161, 0.0, 2.025651], [2.485839, 2.762, 2.025651], [1.2429, 1.5191, 4.253895], [4.0049, 1.2429, 3.848708], [1.5191, 4.2811, 4.253895], [4.2811, 4.0049, 3.848708], [-0.276161, 0.0, 6.076952], [3.038161, 2.762, 6.076952], [0.0, 0.0, 0.0], [2.762, 2.762, 0.0], [0.0, 0.0, 4.051302], [2.762, 2.762, 4.051302], [2.762, 0.0, 2.025651], [0.0, 2.762, 2.025651], [2.762, 0.0, 6.076952], [0.0, 2.762, 6.076952]]}, "structure_after_relaxing_A": {"symbols": ["O", "O", "O", "O", "O", "O", "O", "O", "O", "O", "O", "O", "Nb", "Nb", "Nb", "Nb", "K", "K", "K", "K"], "cell": [[5.524, 0.0, 0.0], [0.0, 5.524, 0.0], [0.0, 0.0, 8.064634]], "positions": [[1.378053, 1.383935, 8.0637], [4.140053, 1.378065, 0.000934], [1.383947, 4.145935, 8.0637], [4.145947, 4.140065, 0.000934], [0.001094, 0.00026, 2.016159], [2.760906, 2.76226, 2.016159], [1.378053, 1.383935, 4.033251], [4.140053, 1.378065, 4.031383], [1.383947, 4.145935, 4.033251], [4.145947, 4.140065, 4.031383], [5.522906, -0.00026, 6.048476], [2.763094, 2.76174, 6.048476], [0.0, -0.0, 0.0], [2.762, 2.762, 0.0], [0.0, -0.0, 4.032317], [2.762, 2.762, 4.032317], [2.762119, 2.6e-05, 2.016159], [-0.000119, 2.762026, 2.016159], [2.761881, -2.6e-05, 6.048476], [0.000119, 2.761974, 6.048476]]}}, {"material": "K₀.₅Na₀.₅TaO₃", "is_an_ordered_model_of_an_alloy": true, "strains_along_the_cell_vectors_in_the_plane_percent": [-0.77, -0.77], "principal_strains_in_the_plane_percent": [-0.77, -0.77], "strain_along_the_growth_percent": 1.34, "mean_bonds_A": {"Ta–O": 1.974}, "mean_B_O_B_angles_degrees": {"in the plane": 168.3, "across the plane": 180.0}, "electronic_permittivity_r2scan": 4.78, "share_of_exact_exchange": 0.209, "orbitals_of_the_edges_r2scan": {"valence": {"O 2p": 0.999}, "conduction": {"O 2p": 0.012, "Ta 5d": 0.988}}, "gap_eV": {"r²SCAN": 2.805, "HSE06": 3.76, "dielectric-dependent hybrid": 4.149, "that hybrid with spin–orbit coupling": 4.009}, "structure_before_relaxing_A": {"symbols": ["O", "O", "O", "O", "O", "O", "O", "O", "O", "O", "O", "O", "Ta", "Ta", "Ta", "Ta", "K", "Na", "K", "Na"], "cell": [[5.524, 0.0, 0.0], [0.0, 5.524, 0.0], [0.0, 0.0, 7.909714]], "positions": [[1.2429, 1.5191, -0.197741], [4.0049, 1.2429, 0.197741], [1.5191, 4.2811, -0.197741], [4.2811, 4.0049, 0.197741], [0.276203, 0.0, 1.977429], [2.485797, 2.762, 1.977429], [1.5191, 1.2429, 4.152598], [4.2811, 1.5191, 3.757116], [1.2429, 4.0049, 4.152598], [4.0049, 4.2811, 3.757116], [-0.276203, 0.0, 5.932286], [3.038203, 2.762, 5.932286], [0.0, 0.0, 0.0], [2.762, 2.762, 0.0], [0.0, 0.0, 3.954857], [2.762, 2.762, 3.954857], [2.762, 0.0, 1.977429], [0.0, 2.762, 1.977429], [2.762, 0.0, 5.932286], [0.0, 2.762, 5.932286]]}, "structure_after_relaxing_A": {"symbols": ["O", "O", "O", "O", "O", "O", "O", "O", "O", "O", "O", "O", "Ta", "Ta", "Ta", "Ta", "K", "Na", "K", "Na"], "cell": [[5.524, 0.0, 0.0], [0.0, 5.524, 0.0], [0.0, -4e-05, 7.978553]], "positions": [[1.226007, 1.535953, 7.9787], [4.015701, 1.253702, -0.0001], [1.508299, 4.270257, 7.978653], [4.297993, 3.988006, -0.000147], [-0.000165, -1e-05, 1.994638], [2.762197, 2.76199, 1.994638], [1.508299, 1.253682, 3.989176], [4.297993, 1.535973, 3.989424], [1.226007, 3.987986, 3.989129], [4.015701, 4.270278, 3.989376], [5.524165, -3e-05, 5.983914], [2.761803, 2.76197, 5.983914], [0.0, 0.0, -0.0], [2.762, 2.762, -0.0], [0.0, -2e-05, 3.989276], [2.762, 2.76198, 3.989276], [2.761964, -1e-05, 1.994638], [-5e-05, 2.76199, 1.994638], [2.762036, -3e-05, 5.983914], [5e-05, 2.76197, 5.983914]]}}], "superlattice": {"thicknesses_A": {"K₀.₅Na₀.₅TaO₃": 21.9, "KNbO₃": 26.2}, "atoms_held": [1, 3, 6, 8, 11, 14, 17, 20, 23, 26, 29, 31, 34, 36, 39, 42, 45, 48, 51, 53, 56, 59, 63, 66, 70, 73, 76, 79, 82, 85, 89, 92, 95, 98, 102, 105, 108, 111, 115, 118], "structure_before_relaxing_A": {"symbols": ["O", "O", "O", "O", "O", "O", "O", "O", "O", "O", "O", "O", "O", "O", "O", "O", "O", "O", "O", "O", "O", "O", "O", "O", "O", "O", "O", "O", "O", "O", "O", "O", "O", "Ta", "Ta", "Ta", "Ta", "Ta", "Ta", "Ta", "Ta", "Ta", "Ta", "Ta", "K", "K", "K", "Na", "Na", "Na", "K", "K", "Na", "Na", "Na", "O", "O", "O", "O", "O", "O", "O", "O", "O", "O", "O", "O", "O", "O", "O", "O", "O", "O", "O", "O", "O", "O", "O", "O", "O", "O", "O", "O", "O", "O", "O", "O", "O", "O", "O", "O", "O", "O", "O", "Nb", "Nb", "Nb", "Nb", "Nb", "Nb", "Nb", "Nb", "Nb", "Nb", "Nb", "Nb", "Nb", "K", "K", "K", "K", "K", "K", "K", "K", "K", "K", "K", "K", "K"], "cell": [[5.524, 0.0, 0.0], [0.0, 5.524, 0.0], [0.0, -0.00011, 48.151081]], "positions": [[1.226007, 1.535993, 0.000147], [1.226007, 1.535953, 7.9787], [1.226007, 1.535913, 15.957253], [4.015701, 1.253662, 7.978453], [4.015701, 1.253622, 15.957006], [1.508299, 4.270297, 0.0001], [1.508299, 4.270257, 7.978653], [1.508299, 4.270217, 15.957206], [4.297993, 3.987966, 7.978406], [4.297993, 3.987926, 15.956959], [5.523835, 5.52399, 1.994638], [5.523835, 5.52395, 9.973191], [5.523835, 5.52391, 17.951744], [2.762197, 2.76199, 1.994638], [2.762197, 2.76195, 9.973191], [2.762197, 2.76191, 17.951744], [1.508299, 1.253682, 3.989176], [1.508299, 1.253642, 11.967729], [1.508299, 1.253602, 19.946282], [4.297993, 1.535973, 3.989424], [4.297993, 1.535933, 11.967977], [4.297993, 1.535893, 19.94653], [1.226007, 3.987986, 3.989129], [1.226007, 3.987946, 11.967682], [1.226007, 3.987906, 19.946235], [4.015701, 4.270278, 3.989376], [4.015701, 4.270238, 11.967929], [4.015701, 4.270198, 19.946482], [0.000165, 5.52397, 5.983914], [0.000165, 5.52393, 13.962467], [2.761803, 2.76197, 5.983914], [2.761803, 2.76193, 13.962467], [2.761803, 2.76189, 21.94102], [0.0, 0.0, 0.0], [0.0, 5.52396, 7.978553], [0.0, 5.52392, 15.957106], [2.762, 2.76196, 7.978553], [2.762, 2.76192, 15.957106], [0.0, 5.52398, 3.989276], [0.0, 5.52394, 11.967829], [0.0, 5.5239, 19.946382], [2.762, 2.76198, 3.989276], [2.762, 2.76194, 11.967829], [2.762, 2.7619, 19.946382], [2.761964, 5.52399, 1.994638], [2.761964, 5.52395, 9.973191], [2.761964, 5.52391, 17.951744], [5.52395, 2.76199, 1.994638], [5.52395, 2.76195, 9.973191], [5.52395, 2.76191, 17.951744], [2.762036, 5.52397, 5.983914], [2.762036, 5.52393, 13.962467], [5e-05, 2.76197, 5.983914], [5e-05, 2.76193, 13.962467], [5e-05, 2.76189, 21.94102], [1.378053, 1.383825, 23.956245], [1.378053, 1.383825, 32.020879], [1.378053, 1.383825, 40.085513], [4.140053, 1.377955, 23.958113], [4.140053, 1.377955, 32.022747], [4.140053, 1.377955, 40.087381], [4.140053, 1.378065, 0.000934], [1.383947, 4.145825, 23.956245], [1.383947, 4.145825, 32.020879], [1.383947, 4.145825, 40.085513], [4.145947, 4.139955, 23.958113], [4.145947, 4.139955, 32.022747], [4.145947, 4.139955, 40.087381], [4.145947, 4.140065, 0.000934], [0.001094, 0.00015, 25.973338], [0.001094, 0.00015, 34.037972], [0.001094, 0.00015, 42.102606], [2.760906, 2.76215, 25.973338], [2.760906, 2.76215, 34.037972], [2.760906, 2.76215, 42.102606], [1.378053, 1.383825, 27.99043], [1.378053, 1.383825, 36.055064], [1.378053, 1.383825, 44.119698], [4.140053, 1.377955, 27.988562], [4.140053, 1.377955, 36.053196], [4.140053, 1.377955, 44.11783], [1.383947, 4.145825, 27.99043], [1.383947, 4.145825, 36.055064], [1.383947, 4.145825, 44.119698], [4.145947, 4.139955, 27.988562], [4.145947, 4.139955, 36.053196], [4.145947, 4.139955, 44.11783], [5.522906, 5.52363, 21.941021], [5.522906, 5.52363, 30.005655], [5.522906, 5.52363, 38.070289], [5.522906, 5.52363, 46.134923], [2.763094, 2.76163, 30.005655], [2.763094, 2.76163, 38.070289], [2.763094, 2.76163, 46.134923], [0.0, 5.52389, 23.957179], [0.0, 5.52389, 32.021813], [0.0, 5.52389, 40.086447], [2.762, 2.76189, 23.957179], [2.762, 2.76189, 32.021813], [2.762, 2.76189, 40.086447], [2.762, 2.762, -0.0], [0.0, 5.52389, 27.989496], [0.0, 5.52389, 36.05413], [0.0, 5.52389, 44.118764], [2.762, 2.76189, 27.989496], [2.762, 2.76189, 36.05413], [2.762, 2.76189, 44.118764], [2.762119, 5.523916, 25.973338], [2.762119, 5.523916, 34.037972], [2.762119, -8.4e-05, 42.102606], [5.523881, 2.761916, 25.973338], [5.523881, 2.761916, 34.037972], [5.523881, 2.761916, 42.102606], [2.761881, 5.523864, 21.941021], [2.761881, 5.523864, 30.005655], [2.761881, 5.523864, 38.070289], [2.761881, 5.523864, 46.134923], [0.000119, 2.761864, 30.005655], [0.000119, 2.761864, 38.070289], [0.000119, 2.761864, 46.134923]]}, "structure_after_relaxing_A": {"symbols": ["O", "O", "O", "O", "O", "O", "O", "O", "O", "O", "O", "O", "O", "O", "O", "O", "O", "O", "O", "O", "O", "O", "O", "O", "O", "O", "O", "O", "O", "O", "O", "O", "O", "Ta", "Ta", "Ta", "Ta", "Ta", "Ta", "Ta", "Ta", "Ta", "Ta", "Ta", "K", "K", "K", "Na", "Na", "Na", "K", "K", "Na", "Na", "Na", "O", "O", "O", "O", "O", "O", "O", "O", "O", "O", "O", "O", "O", "O", "O", "O", "O", "O", "O", "O", "O", "O", "O", "O", "O", "O", "O", "O", "O", "O", "O", "O", "O", "O", "O", "O", "O", "O", "O", "Nb", "Nb", "Nb", "Nb", "Nb", "Nb", "Nb", "Nb", "Nb", "Nb", "Nb", "Nb", "Nb", "K", "K", "K", "K", "K", "K", "K", "K", "K", "K", "K", "K", "K"], "cell": [[5.524, 0.0, 0.0], [0.0, 5.524, 0.0], [0.0, -0.00011, 48.151081]], "positions": [[1.310282, 1.454064, 0.027933], [1.226007, 1.535953, 7.9787], [1.225263, 1.536637, 15.958392], [4.015701, 1.253662, 7.978453], [4.014806, 1.252713, 15.958249], [1.438651, 4.202041, -0.006484], [1.508299, 4.270257, 7.978653], [1.509196, 4.271099, 15.95835], [4.297993, 3.987966, 7.978406], [4.29873, 3.98717, 15.958253], [5.523379, 5.524665, 1.993348], [5.523835, 5.52395, 9.973191], [5.52396, 5.523882, 17.955341], [2.763495, 2.762642, 1.998117], [2.762197, 2.76195, 9.973191], [2.762026, 2.7619, 17.95534], [1.512114, 1.249038, 3.986844], [1.508299, 1.253642, 11.967729], [1.514076, 1.247877, 19.954669], [4.303111, 1.539758, 3.987975], [4.297993, 1.535933, 11.967977], [4.30347, 1.541366, 19.953735], [1.222027, 3.983478, 3.98792], [1.226007, 3.987946, 11.967682], [1.220641, 3.982546, 19.953759], [4.011902, 4.274084, 3.98857], [4.015701, 4.270238, 11.967929], [4.010032, 4.275923, 19.954689], [0.000363, 5.525066, 5.982838], [0.000165, 5.52393, 13.962467], [2.761879, 2.761227, 5.983884], [2.761803, 2.76193, 13.962467], [2.762002, 2.761966, 21.947321], [0.001355, -0.008117, -0.000518], [0.0, 5.52396, 7.978553], [-2e-06, 5.523878, 15.959474], [2.762, 2.76196, 7.978553], [2.761978, 2.761866, 15.959472], [-0.000123, 5.521498, 3.989013], [0.0, 5.52394, 11.967829], [4.6e-05, 5.523991, 19.952995], [2.762283, 2.759763, 3.989098], [2.762, 2.76194, 11.967829], [2.76204, 2.761968, 19.952996], [2.762132, 5.521369, 1.976041], [2.761964, 5.52395, 9.973191], [2.762001, 5.523888, 17.955616], [5.522835, 2.752029, 2.008018], [5.52395, 2.76195, 9.973191], [5.524057, 2.762068, 17.955401], [2.76178, 5.523281, 5.983888], [2.762036, 5.52393, 13.962467], [-2e-05, 2.758118, 5.984534], [5e-05, 2.76193, 13.962467], [1.1e-05, 2.762084, 21.939453], [1.303218, 1.458684, 23.918006], [1.378053, 1.383825, 32.020879], [1.380611, 1.380954, 40.086222], [4.078639, 1.316684, 23.955674], [4.140053, 1.377955, 32.022747], [4.142728, 1.380517, 40.086654], [4.089715, 1.330875, -0.005607], [1.445073, 4.207166, 23.95562], [1.383947, 4.145825, 32.020879], [1.381061, 4.143033, 40.085858], [4.220464, 4.065408, 23.918202], [4.145947, 4.139955, 32.022747], [4.143128, 4.142625, 40.086778], [4.207307, 4.079857, 0.023754], [1.8e-05, -5.7e-05, 25.96631], [0.001094, 0.00015, 34.037972], [-0.000152, -0.000383, 42.103154], [2.761743, 2.761863, 25.966307], [2.760906, 2.76215, 34.037972], [2.761812, 2.762001, 42.102373], [1.384554, 1.377261, 27.984197], [1.378053, 1.383825, 36.055064], [1.384295, 1.376686, 44.119063], [4.146472, 1.384456, 27.985471], [4.140053, 1.377955, 36.053196], [4.146722, 1.384245, 44.117491], [1.377367, 4.139351, 27.985866], [1.383947, 4.145825, 36.055064], [1.376562, 4.139416, 44.117469], [4.139277, 4.146539, 27.983709], [4.145947, 4.139955, 36.053196], [4.139144, 4.147134, 44.119952], [5.523954, 5.523943, 21.947316], [5.523342, 5.523897, 30.002844], [5.522906, 5.52363, 38.070289], [5.524574, 5.525328, 46.138533], [2.762572, 2.761918, 30.002843], [2.763094, 2.76163, 38.070289], [2.760645, 2.761245, 46.132098], [-6.2e-05, 5.523999, 23.947938], [0.0, 5.52389, 32.021813], [-0.000186, 5.523765, 40.087355], [2.761914, 2.76198, 23.947934], [2.762, 2.76189, 32.021813], [2.761968, 2.761784, 40.087461], [2.762044, 2.753614, 0.00036], [-0.000113, 5.523904, 27.985556], [0.0, 5.52389, 36.05413], [-7.8e-05, 5.52383, 44.11927], [2.761959, 2.761898, 27.985554], [2.762, 2.76189, 36.05413], [2.761752, 2.761762, 44.120186], [2.761899, 5.523923, 25.971691], [2.762119, 5.523916, 34.037972], [2.761795, -0.000224, 42.102287], [5.523883, 2.761908, 25.965588], [5.523881, 2.761916, 34.037972], [5.523791, 2.761764, 42.102539], [2.761946, 5.523938, 21.970987], [2.761859, 5.523875, 30.003734], [2.761881, 5.523864, 38.070289], [2.76245, 5.522548, 46.12783], [6e-06, 2.76188, 30.003387], [0.000119, 2.761864, 38.070289], [-0.000585, 2.760658, 46.133104]]}}, "run_times": ["r²SCAN relaxation of a strained layer in the DFT code, 4 runs (20 atoms): 18 to 56 s each on 16 vCPUs (AMD EPYC, Intel Xeon).", "r²SCAN bands and permittivity of a strained layer in the DFT code, 2 runs (20 atoms): 89 to 104 s each on 16 vCPUs (AMD EPYC, Intel Xeon).", "r²SCAN, HSE06, dielectric-dependent hybrid and spin–orbit levels of a strained layer in the DFT code, 2 runs (20 atoms): 104 to 134 s each on 16 vCPUs (AMD EPYC, Intel Xeon).", "r²SCAN relaxation of the superlattice (120 atoms): 191 s on 16 vCPUs (Intel Xeon)."]}